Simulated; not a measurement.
{"formula": "Zn2GaTe4", "space_group": "I-42m", "property": "orbital make-up of the electronic states", "method": {"name": "r²SCAN+rVV10, with Löwdin's projections of the states", "program": "our DFT code", "known_error": "In our tests on 61 crystals, our DFT code and VASP agreed within 0.05 eV on a centre and 1 point on a share nine times in ten, but another choice of orbitals often changes a share by 10 to 60% of itself, and typically moves a centre by 0.1 eV, or by 0.3 for an early metal's d and 0.7 for a metal's p."}, "notes": ["Our DFT code projects the states on free atoms' orbitals, made orthogonal by Löwdin's method, and our own script averages over energy, so counts and shares are approximate.", "A shell's centre is the mean energy of the middle 80% of its filled states, over all its element's atoms, and its marks are the means around their 10% and 90% points. Its count includes its share of the bonds, so a formally empty shell has one too.", "In our tests against measurement (in arXiv:1505.05245 and arXiv:2007.11150), r²SCAN put the d states of Zn and Cd 1.6 to 3.2 eV too high.", "Energies are from the Fermi level, and states are counted down to −17 eV. A shell may have gaps between its marks, so its centre is a mean and needn't be a level. Weight in a distant band can pull a mark far out, and the centre too.", "Densities of states are of both spins, and are converged to about 5%, except beside narrow peaks and in dips. Those at the Fermi level are averaged over about 0.1 eV, so beside a steep edge they take in its tail.", "The rest of the states lies in shells that aren't named, such as most elements' outer s, or in no orbital, as between the atoms. Most metals' empty p shells aren't projected on, so their neighbours' counts and shares take in part of that weight.", "These states are calculated without spin–orbit coupling, which would split Te 5p."], "structure": {"cell": {"a": 5.936, "c": 11.623}, "sites": [["Zn", "4d", 0, 0.5, 0.25], ["Ga", "2a", 0, 0, 0], ["Te", "8i", 0.231, 0.231, 0.3838]], "relaxed_in": "r²SCAN+rVV10", "starting_structure": "a calculated one from the Alexandria database"}, "values": {"filled_shells": {"Zn 3d": {"electrons_per_atom": 10.0, "centre_eV": -6.76, "lower_mark_eV": -6.9, "upper_mark_eV": -6.6}, "Ga 4s": {"electrons_per_atom": 1.2, "centre_eV": -6.87, "lower_mark_eV": -11.6, "upper_mark_eV": -4.1}, "Ga 4p": {"electrons_per_atom": 1.9, "centre_eV": null, "lower_mark_eV": null, "upper_mark_eV": -1.2}, "Te 5s": {"electrons_per_atom": 1.8, "centre_eV": -10.78, "lower_mark_eV": -11.7, "upper_mark_eV": -6.7}, "Te 5p": {"electrons_per_atom": 4.6, "centre_eV": -2.14, "lower_mark_eV": -5.1, "upper_mark_eV": -0.4}}, "states_at_the_fermi_level_per_eV_per_atom": 0.54, "mean_states_per_eV_per_atom_in_ranges_from_the_fermi_level": {"−1.5 to 0 eV": 0.73, "−0.3 to 0 eV": 0.69, "0 to 0.3 eV": 0.37, "0 to 1.5 eV": 0.095}, "shares_at_the_fermi_level_percent": {"Te 5p": 91, "Zn 3d": 2, "Ga 4p": 1, "Te 5s": 1, "the rest": 4}, "states_at_the_fermi_level_per_eV_per_atom_of_its_element": {"Zn 3d": 0.032, "Ga 4s": 0.01, "Ga 4p": 0.056, "Te 5s": 0.012, "Te 5p": 0.86}}, "ground_state": {"method": "r²SCAN+rVV10", "program": "our DFT code", "energy_above_hull_meV_per_atom": 90, "magnetic_order": "none"}, "notes_on_the_results": {"notes": ["Part of Ga 4p lies far down, among the s bands, which pull its lower mark down to −11.0 eV, and can pull its centre too, which comes out at −4.66 eV, so neither is given as a value.", "Within 1.5 eV of the Fermi level the density of states, per eV and atom and averaged over about 0.1 eV, is highest (1.04) at −1.05 eV. It stays above half of that from −2.93 to +0.03 eV, which reaches beyond those 1.5 eV. Within 1.5 eV of the Fermi level it is lowest (0.000) at +1.20 eV."]}, "run_times": {"this_property": ["Our DFT code, r²SCAN+rVV10 single point with density of states (7 atoms, 7×7×7 k-mesh, 13×13×13 k-mesh for the density of states): 56 s on 16 vCPUs (Intel Xeon)."]}}